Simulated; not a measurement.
{"formula": "NaSr3Gd(PO4)3F", "space_group": "P-3", "property": "magnetic ground state among collinear orders", "method": {"name": "r²SCAN", "program": "dft", "known_error": "On compounds whose moments are Gd's in our tests, it told rightly whether a magnet has a net moment or is an antiferromagnet in 74 of 88, and gave a net moment to 14 of the 68 antiferromagnets. Its competing phases and elements may have used any of our builds. Put on one zero, their energies agreed within 0.13 meV per atom in nine of ten, but about one magnetic run in fifty ended in another state."}, "notes": ["The moments are spins alone, and a site's is that within a sphere whose radius is about 0.4 of its atom's shortest bond.", "The gap in r²SCAN is typically 20 to 30% too narrow, by our tests."], "caution": "Some of these results are doubtful; see the notes after them.", "structure": {"cell": {"a": 9.553, "c": 7.138}, "sites": [["Na", "2d", "1/3", "2/3", 0.0237], ["Sr", "6g", 0.022, 0.2593, 0.2397], ["Gd", "2d", "1/3", "2/3", 0.5239], ["P", "6g", 0.0308, 0.4058, 0.7413], ["O", "6g", 0.0463, 0.3032, 0.8962], ["O", "6g", 0.1058, 0.3799, 0.5608], ["O", "6g", 0.1309, 0.5889, 0.7797], ["O", "6g", 0.1494, 0.6481, 0.2828], ["F", "2c", 0, 0, 0.2893]], "relaxed_in": "r²SCAN", "starting_structure": "a calculated one from the Materials Project"}, "values": {"magnetic_order": "ferromagnetic", "kind_of_order_is_decided_in_this_method": false, "net_moment_μB_per_formula_unit": 7.0, "magnetisation_T": 0.29, "site_moments_μB": {"Gd": 6.9}}, "ground_state": {"method": "r²SCAN", "program": "dft", "energy_above_hull_meV_per_atom": 0}, "notes_on_the_results": {"notes": ["The lowest orders that were compared lie within 1 meV per magnetic atom of each other, so in this method the crystal would order only below about 10 K, if at all, unless other pairs of spins couple more strongly.", "The magnetic order is undecided, since the lowest states are too close to rank with confidence. One of them has opposed spins and no net moment, and the values are for another.", "This is the lowest state found from eight collinear starts. With the full k-points, and relaxed only where that promised a gain, the best other state, in which the share of Gd–Gd pairs that are opposed is all at 5.53 Å and none at 7.14 Å, lies within 0.1 meV per Gd of it."]}}